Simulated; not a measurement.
{"reaction": "Mo(C2Me2)(CO)5 → Mo(CO)5 + butyne", "what": "Loss of C2Me2 from (2-butyne)pentacarbonylmolybdenum as a neutral molecule, in the gas", "ligands": {"C2Me2": "2-butyne", "CO": "carbonyl"}, "about": "Each species is calculated as one uncharged molecule in vacuum, in its lowest form found, whatever its form in a real solid, liquid or vapour. Molecules are chosen to fill series, and some have never been made.", "series": ["Loss of C2Me2 from M(C2Me2)(CO)5 as a neutral molecule, in the gas", "Loss of L from Mo(CO)5L as a neutral molecule, in the gas"], "method": {"program": "The DFT code, in Gaussian basis sets, with all electrons and scalar relativity (X2C).", "structures": "Shapes, conformers and spins were searched with the learned potential OrbMol-v2. The lowest few of each spin were then relaxed in PBE0-D3(BJ), which also gave the harmonic vibrations. That used x2c-TZVPPall on C and H, and the energies' basis on other atoms.", "energies": "Single points on those structures, each with a search for lower electronic states, in x2c-TZVPPall (quadruple zeta from K on) with added diffuse functions, and with no counterpoise correction. Open shells are unrestricted, and so is a singlet where that lowers it. Each species has the spin that is lowest in ωB97M-V, which is the main method. ωB97M(2) is a double hybrid. Its second-order term can fail badly for a partly filled d shell, above all in the first row.", "CCSD(T)": "On restricted Hartree–Fock orbitals, in x2c-TZVPPall, plus MP2's change on going to x2c-QZVPPall with added diffuse functions. Hf to Hg instead have cc-pwCVTZ-PP and cc-pwCVQZ-PP, with core potentials. The valence is correlated, with any shells just under it, and the rest is frozen. It isn't extrapolated to a complete basis.", "thermal_terms": "An ideal gas at 1 bar, of rigid rotors with PBE0-D3(BJ)'s unscaled harmonic vibrations. The entropy of modes under about 100 cm⁻¹ is damped by Grimme's formula. Only one conformer counts, so entropies and free energies of floppy molecules are rough. All the methods share these terms, and the spin–orbit shift.", "charges_and_bond_orders": "Intrinsic charges and spin populations come from the DFT code's own form of intrinsic atomic orbitals, and bond orders are Wiberg–Mayer indices in similar orbitals.", "spin_orbit_coupling": "Its shift is that of self-consistent two-component PBE0, in a triple-zeta basis with spin–orbit core potentials on heavy atoms. A light degenerate radical has its first-order lowering instead, and a free F, Cl or Br atom has its hydride's shift plus that lowering (an atom's from the DFT code's built-in PBE atom)."}, "check_against_measurements": "On 25 measured binding enthalpies of neutral ligands (mostly CO on transition metals, and amines and ethers on group 13), ωB97M-V is off by a mean of 13 kJ/mol (12%), and misses the marks that were set beforehand. Its changes between like molecules are 52% off, and 23 of the 27 clear ones have the right sign. The other methods' mean errors are PBE0-D3(BJ) 14% (a miss), r²SCAN-D4 17% (a miss), ωB97M(2) 27% (a miss), CCSD(T) 9.9% on 18. CCSD(T)'s leaves out 2 cases with a free Cu atom or opposed spins, withheld by a rule made after this check showed that such values can be far off.", "check_of_the_search": "Of 139 random reactions that were searched again, with 2.5 times the effort and other random starts, 0 of 263 species and 2 of 32 saddles came out over 4 kJ/mol lower. The largest fall in a barrier was 41 kJ/mol (13%). The reaction enthalpies moved by a mean of 0.1 kJ/mol (0.04%). That leaves out 1 whose repeat hadn't ended.", "products_less_reactants": {"enthalpy_at_298_K_kJ_per_mol": {"ωB97M-V": 107.5, "PBE0-D3(BJ)": 107.1, "r²SCAN-D4": 108.8, "ωB97M(2)": 118.5, "CCSD(T)": 114.3}, "agreement": "The 5 values agree on its sign. They span 11 kJ/mol, or 11% of ωB97M-V's.", "its_parts_kJ_per_mol": {"ωB97M-V electronic energy": 112.7, "spin–orbit shift": -0.1, "PBE0-D3(BJ) zero-point energy": -5.1, "heating to 298 K": 0.0}, "PBE0-D3(BJ)_entropy_at_298_K_J_per_mol_K": 162, "ωB97M-V_Gibbs_energy_at_1_bar_kJ_per_mol": {"298 K": 59, "500 K": 25, "700 K": -8}, "D3(BJ)_dispersion's_part_of_PBE0's_value_kJ_per_mol": 22.7}, "the_broken_bond_in_PBE0-D3(BJ)": {"ligand": "C2Me2", "binds": "by 2 of its 2 possible donor atoms", "distances_Å": {"Mo–C": [2.476, 2.476]}, "sum_of_those_bonds'_orders": 0.41, "ligand's_intrinsic_charge_e": 0.04, "ligand's_Bader_charge_e": 0.01, "electronic_energy_to_part_the_unrelaxed_fragments_kJ_per_mol": 142, "their_relaxation_afterwards_kJ_per_mol": {"the rest": -3, "the ligand": -26}}, "ceilings_on_the_rate": {"method": "A rough ceiling, as no path was searched: the equilibrium constant, times the rate at which the two products would rejoin if every collision of hard spheres 5 Å across did so, and at most kT/h. A barrier to rejoining, a change of spin or the need to line up makes the real rate lower, perhaps by powers of ten. It's the forward rate alone, in the high-pressure limit, so a small molecule at a reactor's pressure can be far slower, and a surface far faster. The rates aren't checked against measurements, and an error of 10 kJ/mol changes one 8-fold at 300 °C. The methods share their entropies, whose error can be tenfold too, and isn't in the spread.", "200 °C": {"log10_of_the_rate_per_s": {"ωB97M-V": 6.5, "PBE0-D3(BJ)": 6.5, "r²SCAN-D4": 6.3, "ωB97M(2)": 5.3, "CCSD(T)": 5.7}, "spread_across_methods_in_powers_of_ten": 1.3, "in_ωB97M-V": {"set_by": "the products' parting", "ΔH_kJ_per_mol": 105, "log10_of_the_prefactor_of_exp(−ΔH/RT)_per_s": 18.1}}, "300 °C": {"log10_of_the_rate_per_s": {"ωB97M-V": 8.5, "PBE0-D3(BJ)": 8.5, "r²SCAN-D4": 8.4, "ωB97M(2)": 7.5, "CCSD(T)": 7.9}, "spread_across_methods_in_powers_of_ten": 1.0, "in_ωB97M-V": {"set_by": "the products' parting", "ΔH_kJ_per_mol": 103, "log10_of_the_prefactor_of_exp(−ΔH/RT)_per_s": 17.9}}, "400 °C": {"log10_of_the_rate_per_s": {"ωB97M-V": 9.9, "PBE0-D3(BJ)": 10.0, "r²SCAN-D4": 9.8, "ωB97M(2)": 9.1, "CCSD(T)": 9.4}, "spread_across_methods_in_powers_of_ten": 0.9, "in_ωB97M-V": {"set_by": "the products' parting", "ΔH_kJ_per_mol": 102, "log10_of_the_prefactor_of_exp(−ΔH/RT)_per_s": 17.8}}}, "species": [{"species": "Mo(C2Me2)(CO)5", "name": "(2-butyne)pentacarbonylmolybdenum", "formula": "C9H6MoO5", "spin": "singlet", "spins_tried": ["singlet", "triplet", "quintet"], "starts_relaxed": {"by the learned potential": 34, "by DFT, until clearly higher": 4}, "in_PBE0-D3(BJ)": {"bonds_to_the_centre": [{"ligand": "C2Me2", "count": 1, "binds": "by 2 of its 2 possible donor atoms", "distances_Å": {"Mo–C": [2.476, 2.476]}, "sum_of_those_bonds'_orders": 0.41, "ligand's_intrinsic_charge_e": 0.04}, {"ligand": "CO", "count": 4, "distances_Å": {"Mo–C": 2.041}, "bond_order": 0.81, "relaxed_force_constant_N_per_m": 205, "ligand's_intrinsic_charge_e": -0.06}, {"ligand": "CO", "count": 1, "distances_Å": {"Mo–C": 1.977}, "bond_order": 1.03, "relaxed_force_constant_N_per_m": 271, "ligand's_intrinsic_charge_e": -0.06}], "angles_degrees": {"C–Mo–C": [88, 89, 91, 176, 177], "C–Mo–C2Me2": [91, 92, 180]}, "centre's_charge_e": {"intrinsic": 0.28, "Bader": 1.31}, "dipole_moment_D": 4.51, "highest_filled_level_eV": -6.19, "orbital_gap_eV": 4.56, "zero_point_energy_kJ_per_mol": 335.4, "entropy_at_298_K_J_per_mol_K": 567, "strongest_harmonic_infrared_bands_[cm⁻¹,km/mol]": [[395, 96], [617, 151], [2059, 3008], [2062, 2136], [2177, 170]], "atoms_Å": "Mo 0.000 0.000 0.000; C -0.233 2.990 -1.735; C -0.417 2.406 -0.411; C -0.658 2.256 0.780; C -1.032 2.497 2.169; H -0.906 2.537 -2.465; H 0.788 2.848 -2.093; H -0.439 4.061 -1.695; H -1.315 3.544 2.296; H -1.876 1.873 2.467; H -0.204 2.279 2.845; C -1.001 -0.174 -1.770; O -1.548 -0.321 -2.759; C -1.713 -0.526 0.978; O -2.660 -0.860 1.518; C 1.736 0.424 -0.987; O 2.714 0.622 -1.538; C 0.443 -1.921 -0.152; O 0.700 -3.033 -0.239; C 1.037 0.019 1.758; O 1.627 -0.023 2.732"}}, {"species": "Mo(CO)5", "name": "pentacarbonylmolybdenum", "formula": "C5MoO5", "spin": "singlet", "spins_tried": ["singlet", "triplet", "quintet"], "starts_relaxed": {"by the learned potential": 42, "by DFT, until clearly higher": 4}, "in_PBE0-D3(BJ)": {"bonds_to_the_centre": [{"ligand": "CO", "count": 4, "distances_Å": {"Mo–C": 2.046}, "bond_order": 0.82, "relaxed_force_constant_N_per_m": 198, "ligand's_intrinsic_charge_e": -0.05}, {"ligand": "CO", "count": 1, "distances_Å": {"Mo–C": 1.924}, "bond_order": 1.24, "relaxed_force_constant_N_per_m": 331, "ligand's_intrinsic_charge_e": -0.04}], "angles_degrees": {"C–Mo–C": [88, 90, 177]}, "centre's_charge_e": {"intrinsic": 0.24, "Bader": 1.26}, "dipole_moment_D": 2.69, "highest_filled_level_eV": -7.0, "orbital_gap_eV": 3.77, "zero_point_energy_kJ_per_mol": 109.0, "entropy_at_298_K_J_per_mol_K": 441, "strongest_harmonic_infrared_bands_[cm⁻¹,km/mol]": [[390, 134], [609, 67], [637, 66], [2043, 948], [2081, 4539]], "atoms_Å": "Mo 0.000 0.000 0.000; C 1.717 0.763 -0.808; O 2.634 1.202 -1.319; C -0.893 0.400 -1.657; O -1.426 0.639 -2.645; C -1.771 -0.740 0.709; O -2.786 -1.134 1.038; C -0.516 1.865 0.662; O -0.837 2.914 0.965; C 0.463 -1.842 -0.761; O 0.684 -2.846 -1.246"}}, {"species": "butyne", "name": "2-butyne", "formula": "C4H6", "smiles": "CC#CC", "spin": "singlet"}], "run_times": ["search over shapes, conformers and spins, with the learned potential OrbMol-v2, 3 runs (10 to 21 atoms): 20 to 214 s each on 4 vCPUs (AMD EPYC, Intel Xeon).", "PBE0-D3(BJ) relaxations and vibrations, in the DFT code (21 atoms): 1,095 s on 16 vCPUs (AMD EPYC).", "single points in four functionals, with PBE0's charges and bond orders, in the DFT code (21 atoms): 146 s on 16 vCPUs (AMD EPYC).", "PBE0-D3(BJ) relaxations and vibrations, in the DFT code (11 atoms): 749 s on 8 vCPUs (AMD EPYC).", "single points in four functionals, with PBE0's charges and bond orders, in the DFT code (11 atoms): 157 s on 8 vCPUs (AMD EPYC).", "PBE0-D3(BJ) relaxations and vibrations, in the DFT code (10 atoms): 13 s on 4 vCPUs (AMD EPYC).", "single points in four functionals, with PBE0's charges and bond orders, in the DFT code (10 atoms): 22 s on 4 vCPUs (AMD EPYC).", "PBE0 single points without and with spin–orbit coupling, in the DFT code (21 atoms): 73 s on 8 vCPUs (Intel Xeon).", "CCSD(T) in a triple-zeta basis, and MP2 in a quadruple-zeta one, in the DFT code (21 atoms): 51 s on one H200.", "PBE0 single points without and with spin–orbit coupling, in the DFT code, 2 runs (10 to 11 atoms): 4 to 14 s each on 4 vCPUs (AMD EPYC).", "CCSD(T) in a triple-zeta basis, and MP2 in a quadruple-zeta one, in the DFT code (11 atoms): 331 s on 16 vCPUs (AMD EPYC).", "CCSD(T) in a triple-zeta basis, and MP2 in a quadruple-zeta one, in the DFT code (10 atoms): 13 s on 8 vCPUs (AMD EPYC).", "PBE0-D3(BJ) single points of the two unrelaxed fragments, in the DFT code (11 atoms): 9 s on 8 vCPUs (AMD EPYC)."]}